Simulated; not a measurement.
{"fragment": "I", "formula": "I", "face": "ε-TaN(10-11)", "about": "Part of a network of reactions for the thermal atomic layer deposition of TaN on itself. The slab was cut from the crystal at rev-vdW-DF2's lattice (a = 5.210, c = 2.913 Å), and is 9.2 Å thick, with its lowest 58% of atoms held and N outermost. In rev-vdW-DF2 it had the lowest surface energy of 12 endings with the film's own formula, of 4 low-index faces that aren't polar, each in its smallest cell. In rev-vdW-DF2's tests of this slab with Cl, CO and an adatom, a finer k-mesh than the energies' moved an energy of adsorption by up to 0.02 eV (0.7%), a wider cell (where the site was the same) by 0.006 eV (0.3%), and more held layers by 0.03 eV (1.1%), where the percentages are of those energies' mean size. Vibrations are taken on a rigid slab, so by the reduced mass the stretch of a bond to one of its N, other than H's, can be a quarter or more too low. The film is taken to be this form of the crystal, though it may grow in another, or be amorphous.", "method": "Plane-wave PAW DFT. rev-vdW-DF2 made the structures and vibrations, from starts that learned potentials proposed, and r²SCAN+rVV10, optB88-vdW and RPBE are single points on those structures. optB88-vdW is close kin to rev-vdW-DF2, so their agreement shows little, and RPBE has no dispersion, so it binds large fragments too weakly. A star marks what is adsorbed. Each fragment is alone in its cell on a clean face, where a film that grows is crowded and rough. Energies are electronic, with no zero-point energy unless they say so. The slab is Ta48N48, with its lowest 56 atoms held, in a cell of 1.12 nm² by 25 Å, with a dipole correction. Its k-mesh is 2×2 shifted for structures and 3×3 shifted for energies, which are extrapolated from a Gaussian smearing of 0.2 eV. Each energy had a search for lower electronic states. rev-vdW-DF2's also tested for a magnet, and the other methods have spin only where it found one. Free molecules and solids were relaxed in rev-vdW-DF2 too, in cells and meshes of their own, and each method has one cutoff for them and the slab. Atoms count as bonded within 1.22 times the sum of their covalent radii plus 0.1 Å, and hollows of different stacking aren't told apart. Wavenumbers are with the slab held still, so by the reduced mass the stretch of a bond to one of its atoms is too low, by up to about half where that atom is much the lighter.", "search": "The learned potential PET-MAD relaxed 32 starts, which were made by docking it at random sites. Another learned potential relaxed 48 more starts. DFT relaxed 1 of the proposed structures.", "known_errors": ["Against 9 binding energies of H, O and small molecules on Ru, Rh and Ir, derived from measurements, the mean absolute error was 0.33 eV (29% of the mean size) in rev-vdW-DF2, 0.49 (43%) in r²SCAN+rVV10, 0.33 (29%) in optB88-vdW and 0.29 (25%) in RPBE. In rev-vdW-DF2, all of them were too strong. RPBE's error is mostly that of NH₃ and two alkanes, which it binds too weakly or not at all. In rev-vdW-DF2, 7 differences between them of over 0.2 eV (0.61 on average) were 25% off, and 100% had the right sign. So rev-vdW-DF2 missed our pass mark (0.2 eV and 25%, with differences under 50% off and 85% right in sign). Trends between faces are barely tested. No measured case had a halogen, a precursor or a large ligand, or was on Mo or a compound.", "A random 75 early fragments were searched again, about three times as hard and from another seed. In rev-vdW-DF2 that found a state over 0.1 eV lower (3% of a mean formation energy) in 6 of them, by at most 0.8 eV. The larger ones among them had had about 50 to 65 starts on PET-MAD, where later ones have 112."], "adsorption_energy_eV": {"reaction": "I(g) → I*", "unpaired_electrons_in_the_gas": 1, "rev-vdW-DF2": -3.8, "r²SCAN+rVV10": -3.98, "optB88-vdW": -3.82, "RPBE": -3.2, "range": "0.78 eV, 21% of their mean size (0.18 eV without RPBE)", "signs": "agree"}, "formation_energy_eV": {"reaction": "HI(g) → I* + 0.5 H2(g)", "rev-vdW-DF2": -2.68, "r²SCAN+rVV10": -2.89, "optB88-vdW": -2.74, "RPBE": -2.17, "range": "0.72 eV, 27% of their mean size (0.21 eV without RPBE)", "signs": "agree"}, "desorption": {"about": "Whole, by detailed balance with an ideal gas, assuming that every collision sticks with no barrier, on 15 sites a nm². It may react sooner. The adsorbate's atoms vibrate harmonically on a rigid slab, with imaginary modes and those under 50 cm⁻¹ raised to that, which understates the entropy of what is loosely bound.", "°C": [200, 300, 400], "rev-vdW-DF2_zero_point_change_on_adsorbing_eV": 0.01, "free_energy_of_adsorption_at_10_Pa_eV": {"rev-vdW-DF2": [-2.81, -2.6, -2.4], "r²SCAN+rVV10": [-2.99, -2.79, -2.58], "optB88-vdW": [-2.83, -2.62, -2.42], "RPBE": [-2.21, -2.0, -1.8]}, "log10_rate_constant_per_s": {"rev-vdW-DF2": [-26.1, -19.1, -14.2], "r²SCAN+rVV10": [-28.0, -20.7, -15.6], "optB88-vdW": [-26.3, -19.2, -14.3], "RPBE": [-19.7, -13.8, -9.7], "range": [8.3, 6.9, 5.9], "range_without_RPBE": [1.9, 1.6, 1.4]}}, "in_rev-vdW-DF2": {"bonded": "I to 2 Ta", "bonds_to_the_slab_Å": {"I1–Ta(s)": [2.83, 3.08]}, "bader_charge_e": -0.48, "work_function_eV": {"clean": 4.28, "with_it": 4.35}, "d_band_centre_of_the_bonded_atoms_when_clean_eV": 0.88, "largest_move_of_a_slab_atom_Å": 0.05, "wavenumbers_cm-1": "35 62 119", "structure_Å": "I1 0.00 0.00 1.65; Ta(s) -1.55 -0.94 -0.84; Ta(s) 0.70 1.70 -0.51"}, "run_times": ["a search for a fragment's poses with the learned potential PET-MAD (97 atoms): 111 s on 16 vCPUs (Intel Xeon).", "relaxations with a learned potential, and not DFT (97 atoms): 6 s on one shared H100.", "rev-vdW-DF2 relaxation of a slab, 2 runs (96 to 97 atoms): 72 to 141 s each on 16 vCPUs (AMD EPYC, Intel Xeon).", "rev-vdW-DF2 single point on a slab, with a search for lower electronic states, 3 runs (96 to 97 atoms): 51 to 1,028 s each on 16 vCPUs (AMD EPYC, Intel Xeon).", "r²SCAN+rVV10 single point on a slab, with a search for lower electronic states, 2 runs (96 to 97 atoms): 514 to 547 s each on 16 vCPUs (AMD EPYC, Intel Xeon).", "optB88-vdW single point on a slab, with a search for lower electronic states, 2 runs (96 to 97 atoms): 78 to 134 s each on 16 vCPUs (AMD EPYC, Intel Xeon).", "RPBE single point on a slab, with a search for lower electronic states, 2 runs (96 to 97 atoms): 153 to 233 s each on 16 vCPUs (Intel Xeon).", "rev-vdW-DF2 force constants of an adsorbate by finite differences in the DFT code (97 atoms): 513 s on 16 vCPUs (Intel Xeon)."]}